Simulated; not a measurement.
{"formula": "TbMn4Al8", "space_group": "I4/mmm", "property": "surface energy and work function", "of": {"face": "(1 1 0)", "termination": "half a plane of Mn, with 2 Al at 0.99 Å beneath it as cut"}, "method": {"name": "r²SCAN on a slab", "program": "our DFT code", "known_error": "In our r²SCAN tests on four faces of Fe and Ni, work functions were 0.25 to 1.0 eV too low, and Fe's mean surface energy matched measurement; other magnets' are untested."}, "notes": ["The slab was started in the crystal's magnetic order, and no other was tried at the face.", "The surface stress is rough: in our test on one face of a metal, it went from 0.8 to 1.9 N/m with the mesh and the thickness.", "The moments are sizes, for each element's outermost atoms, however deep those lie. Each is within a sphere whose radius is about 0.4 of its atom's shortest bond, so a change in that bond at the face changes the value by that alone.", "The cut leaves half of one plane on each side, and a face that ends in a whole plane can have very different values.", "The cut breaks 31.2 Al–Al (2.81 to 3.23 Å), 25.0 Mn–Al (2.57 to 2.69 Å) and 6.2 Tb–Mn (3.39 Å) bonds per nm², for the two new faces together.", "The slab is bare and stoichiometric. A learned potential (PET-OMat) chose its cut and starting positions, from which r²SCAN relaxed it. A reconstruction may have been missed, and no other thickness was tried.", "The remaining notes are on the crystal's structure and ground state.", "Tb is calculated as trivalent, with its 4f electrons held in the core, so their moment and levels are left out. Its PAW file is pslibrary's, regenerated with an added f projector that was set by agreement with VASP.", "A non-collinear magnetic order, of which none was calculated, may be lower.", "r²SCAN can give a metal moments that are too large, or that the real one lacks, and can choose the wrong order."], "caution": "The crystal's structure or ground state is in some doubt; see the notes after the results.", "structure": {"cell": {"a": 8.897, "c": 5.088}, "sites": [["Tb", "2a", 0, 0, 0], ["Mn", "8f", 0.25, 0.25, 0.25], ["Al", "8i", 0.3423, 0, 0], ["Al", "8j", 0.2787, 0.5, 0]], "relaxed_in": "r²SCAN", "starting_structure": "a calculated one from the Materials Project", "slab": {"atoms": 52, "thickness_A": 12.6, "surface_cell": {"a": 5.09, "b": 12.58, "gamma": 90.0}}}, "values": {"surface_energy_J_per_m2": 1.77, "work_function_eV": 4.35, "tensile_surface_stress_averaged_over_directions_N_per_m": 0.9, "outer_atoms_move_out_from_slab_middle_A": {"Mn": 0.11}, "moment_within_spheres_of_topmost_atoms_μB": {"Mn": 3.87}, "their_moment_within_spheres_in_the_crystal_μB": {"Mn": 2.75}}, "ground_state": {"method": "r²SCAN", "program": "our DFT code", "energy_above_hull_meV_per_atom": 0, "magnetic_order_without_4f_moments": "antiferromagnetic"}, "notes_on_the_results": {"notes": ["Another cut of this face gives 1.76 J/m², as the mean of its two sides.", "The remaining notes are on the crystal's structure and ground state.", "Against the structure on which the magnetic orders were first compared, the lowest one's relaxation strains the crystal by up to 2.2% and shifts atoms by up to 0.04 Å."]}, "run_times": {"this_property": ["The learned potential PET-OMat, first guess at the structure, which DFT may not use (26 atoms): 10 s on 4 vCPUs (AMD EPYC).", "The learned potential PET-OMat, screening and relaxations of candidate slabs, 4 runs: from 52 s (at most 96 atoms, 1 face) to 3.1 min (at most 191 atoms, 6 faces) on 16 vCPUs (AMD EPYC), summing to 6.2 min.", "Our DFT code, r²SCAN relaxation in a fixed cell, 5 runs (spin-polarised, cell with vacuum, 5 steps): from 1.9 min (52 atoms, 24 k-points) to 6.2 min (78 atoms, 20 k-points) on 16 vCPUs (AMD EPYC), summing to 17 min.", "Our DFT code, r²SCAN single point, 8 runs (spin-polarised): from 58 s (26 atoms, 616 k-points) to 9.2 min (78 atoms, 42 k-points, cell with vacuum) on 16 vCPUs (AMD EPYC), summing to 26 min.", "Together these used 13 vCPU-hours.", "These runs were for 5 cuts of its faces together."]}}